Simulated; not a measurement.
{"formula": "K3Ag3ZnF8", "space_group": "R-3m", "property": "band gap", "method": {"name": "HSE06, without phonons or spin–orbit coupling, but for the values that name the coupling", "program": "dft", "known_error": "In our tests on 80 compounds of Cu or Ag, HSE06 missed the measured gap by 0.35 eV on average, and was usually too narrow."}, "notes": ["Coordinates of k are in the reciprocal axes of the conventional cell."], "structure": {"cell": {"a": 7.011, "c": 17.941}, "sites": [["K", "9d", 0.5, 0, 0.5], ["Ag", "9e", 0.5, 0, 0], ["Zn", "3a", 0, 0, 0], ["F", "6c", 0, 0, 0.2552], ["F", "18h", 0.139, 0.861, 0.065]], "relaxed_in": "r²SCAN", "starting_structure": "a calculated one from the Alexandria database"}, "values": {"band_gap_eV": 3.93, "gap_type": "indirect", "valence_top_at": "zone-boundary point k = (0.5, 0, 0.5)", "conduction_bottom_at": "Γ", "least_direct_gap_eV": 3.99, "least_direct_gap_at": "Γ", "band_gap_with_spin_orbit_eV": 3.87}, "ground_state": {"method": "r²SCAN", "program": "dft", "energy_above_hull_meV_per_atom": 63, "band_gap_eV": 2.42, "magnetic_order": "none"}, "notes_on_the_results": {"notes": ["The gap with spin–orbit coupling is HSE06's, less the 0.06 eV that the coupling takes from the gap in r²SCAN on this structure.", "The remaining notes are on the crystal's structure and ground state.", "The crystal's relaxation began in space group C2/m with 15 atoms in the primitive cell, and ended within 0.03 Å of the higher symmetry of space group R-3m."]}, "run_times": {"this_property": ["HSE06 single point with band energies (15 atoms, 50 k-points, bands at 2 k-points): 30 s on 16 vCPUs (Intel Xeon).", "r²SCAN+SOC single point with band energies (15 atoms, 50 k-points, with a search for the band edges over many further k-points): 16 s on 16 vCPUs (Intel Xeon).", "Together these used 12 vCPU-minutes.", "Of these, the runs added for a study of the band edges with spin–orbit coupling (methods run: r²SCAN+SOC) used 4.3 vCPU-minutes.", "A calculation may also rest on runs that weren't added for it."]}}